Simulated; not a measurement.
{"material": "amorphous Hf₅₄Ti₄₆ oxide", "family": "amorphous high-κ oxides", "design": {"base": "Hf", "second": "Ti", "second_percent": 46, "third": null, "third_percent": 0, "fourth": null, "fourth_percent": 0, "nitrogen": 0}, "nominal_atomic_percent": {"Hf": 18.0, "O": 66.67, "Ti": 15.33}, "method": "One cell of this glass, which learned potentials quenched from the melt and DFT then relaxed. One cell's values scatter about the glass's. Springs kept the hot anions from pairing. So fast a quench leaves more disorder than a real glass has, and the composition may really crystallise or unmix. VASP then calculated the cells in r²SCAN+rVV10 at one k-point, without spin. A cell counts as relaxed if no force is over 0.15 eV/Å. A learned potential proposes how the ions follow a strain or a field, and directions in which it slides are pinned. That can leave one cell's modulus a fifth too high. The moduli are Voigt's averages, an upper bound. Neighbours are counted within 1.32 times the cation's usual distance to its three nearest anions, and their means are over the cations. The mean bond length averages each kind of bond's median. The formation energy is from the elements' crystals and molecules, whose runs had their own cutoff and k-meshes, with no correction. The electrons' responses are plain r²SCAN's. The spectrum is of independent electrons on a finer mesh, with the empty bands raised by HSE06's shift. Tauc's line is fitted where α is 30,000 to 200,000 per cm, and no gap is given where it ends well below the cells' lowest transitions. The index is at 633 nm, from ε∞ in a finite field, with that spectrum's dispersion.", "check_against_measurements": {"summary": "Against measurements on dense films and bulk glasses of oxides and oxynitrides, this method's mean error, and its root-mean-square error in a change, were: density 1% low and 5% (45 cases); Young's modulus 18% low and 21% (29 cases); index 1% high and 3% (34 cases); dielectric constant κ 3% low and 37% (76 cases); Tauc gap 13% low and 23% (31 cases, and 1 with no value). Over amorphous materials of all sorts, they were 1% high and 2% for 50 bond lengths, and 1% high and 13% for 53 coordination numbers. No formation energy or thermal conductivity was compared.", "properties": {"density": {"bar": "met", "least_change_taken_as_resolved": "12%"}, "Young's modulus": {"bar": "missed, with an error in a change of 21% (23% among films), against a bar of 11% and 64% for predicting no change", "least_change_taken_as_resolved": "26%"}, "refractive index": {"bar": "missed, with an error in a change of 4.1% among films, against a bar of 3.5% and 19% for predicting no change", "least_change_taken_as_resolved": "7%"}, "dielectric constant κ": {"bar": "missed, with an error in a change of 37% (45% among films), against a bar of 15% and 90% for predicting no change", "least_change_taken_as_resolved": "57%"}, "Tauc gap": {"bar": "missed, with an error in a change of 23%, against a bar of 9% and 39% for predicting no change", "least_change_taken_as_resolved": "26%"}, "mean bond length": {"bar": "missed, with an error in a change of 2.7% among films, against a bar of 2% and 22% for predicting no change", "least_change_taken_as_resolved": "4%"}, "mean coordination number": {"bar": "missed, with an error in a change of 13% (15% among films), against a bar of 10% and 69% for predicting no change", "least_change_taken_as_resolved": "17%"}}}, "atoms_in_the_cell": {"Hf": 18, "O": 66, "Ti": 15}, "density_g_per_cm3": 6.906, "youngs_modulus_gpa": 118.059, "mean_coordination": 5.97, "mean_bond_length_angstrom": 2.031, "formation_energy_ev_per_atom": -3.526, "static_dielectric_constant": 22.313, "refractive_index": 2.191, "tauc_gap_ev": 4.28, "bulk_modulus_gpa": 116.156, "shear_modulus_gpa": 44.363, "electronic_dielectric_constant": 4.598, "hse06_gap_between_levels_at_gamma_ev": 4.023, "failures": [], "structure_from_the_learned_potential": {"cubic_cell_side_angstrom": 10.639, "positions_angstrom": {"Hf": [[7.437, 4.198, 3.109], [2.194, 6.441, 5.776], [9.159, 7.877, 9.134], [10.633, 9.679, 4.615], [5.208, 0.692, 7.103], [6.782, 10.379, 10.224], [7.834, 0.93, 4.944], [0.433, 5.32, 8.568], [9.033, 1.363, 1.912], [1.264, 9.023, 7.73], [1.95, 1.846, 7.127], [7.648, 2.903, 7.738], [4.541, 4.163, 7.921], [2.404, 3.43, 10.412], [5.017, 5.923, 4.729], [1.304, 1.841, 3.448], [9.583, 4.99, 0.766], [4.258, 8.067, 1.548]], "O": [[5.979, 9.346, 1.254], [4.477, 3.871, 10.196], [9.324, 5.853, 9.607], [10.249, 8.369, 3.08], [6.623, 10.095, 6.256], [2.431, 7.309, 2.013], [1.04, 2.55, 5.43], [5.418, 10.144, 8.75], [8.893, 3.386, 1.61], [3.295, 2.045, 3.436], [3.942, 10.358, 5.8], [6.234, 3.967, 1.387], [0.487, 1.684, 1.593], [8.843, 7.319, 5.066], [3.866, 5.242, 6.346], [2.949, 4.463, 1.499], [6.65, 8.567, 4.077], [2.865, 7.759, 7.669], [0.222, 1.883, 8.265], [0.927, 3.788, 3.058], [7.923, 10.559, 2.986], [8.063, 0.939, 8.455], [6.139, 7.083, 6.118], [5.367, 3.89, 3.869], [0.231, 6.08, 1.836], [9.955, 9.58, 8.328], [8.418, 5.877, 2.315], [2.415, 1.464, 10.552], [1.693, 10.009, 9.427], [0.466, 4.081, 10.307], [3.951, 2.411, 6.248], [9.61, 0.159, 0.348], [5.075, 6.365, 2.667], [0.928, 4.88, 6.641], [4.597, 6.482, 0.276], [0.758, 6.275, 4.304], [10.571, 7.998, 0.011], [10.069, 0.876, 3.823], [0.296, 7.211, 7.94], [7.291, 1.415, 0.681], [3.744, 8.777, 10.331], [3.015, 5.326, 4.148], [3.329, 0.674, 8.068], [4.201, 9.432, 3.087], [0.848, 0.089, 6.602], [4.958, 1.013, 0.012], [1.455, 9.764, 1.45], [9.407, 4.603, 4.471], [6.504, 4.57, 7.198], [2.577, 3.399, 8.368], [5.672, 2.398, 8.466], [3.735, 7.568, 4.952], [1.766, 10.473, 4.021], [9.087, 4.508, 7.22], [7.958, 2.413, 3.636], [4.851, 6.033, 8.542], [7.055, 5.389, 4.718], [9.104, 2.116, 6.272], [6.554, 2.027, 6.139], [1.421, 8.463, 5.607], [5.792, 0.867, 4.011], [9.027, 10.04, 5.807], [2.215, 5.797, 9.453], [7.574, 3.515, 9.684], [8.12, 7.352, 7.431], [7.661, 8.673, 10.002]], "Ti": [[3.172, 9.341, 4.641], [1.764, 5.315, 2.857], [10.213, 3.765, 5.794], [6.18, 9.925, 3.01], [3.666, 0.013, 9.774], [3.601, 7.014, 9.219], [4.679, 2.314, 4.47], [0.788, 0.277, 0.262], [7.31, 8.483, 5.808], [7.664, 5.819, 6.464], [6.165, 2.738, 10.488], [4.701, 5.045, 1.329], [9.704, 0.624, 7.587], [9.644, 6.535, 3.683], [0.749, 8.059, 1.553]]}}, "structure_relaxed_by_dft": {"cubic_cell_side_angstrom": 10.624, "positions_angstrom": {"Hf": [[7.431, 4.187, 3.103], [2.196, 6.428, 5.762], [9.143, 7.858, 9.115], [10.616, 9.663, 4.605], [5.218, 0.69, 7.116], [6.807, 10.374, 10.208], [7.817, 0.924, 4.948], [0.407, 5.292, 8.543], [9.018, 1.368, 1.932], [1.257, 8.998, 7.714], [1.969, 1.84, 7.095], [7.645, 2.905, 7.743], [4.524, 4.138, 7.889], [2.393, 3.436, 10.39], [5.011, 5.929, 4.711], [1.313, 1.831, 3.44], [9.55, 4.977, 0.753], [4.26, 8.056, 1.542]], "O": [[5.963, 9.344, 1.252], [4.462, 3.864, 10.17], [9.294, 5.845, 9.584], [10.253, 8.364, 3.068], [6.612, 10.081, 6.245], [2.427, 7.293, 2.002], [1.04, 2.538, 5.407], [5.415, 10.133, 8.759], [8.885, 3.382, 1.631], [3.304, 2.049, 3.44], [3.93, 10.385, 5.789], [6.214, 3.957, 1.398], [0.482, 1.668, 1.592], [8.833, 7.347, 5.024], [3.872, 5.237, 6.322], [2.938, 4.48, 1.48], [6.601, 8.534, 4.095], [2.845, 7.714, 7.643], [0.218, 1.914, 8.227], [0.922, 3.777, 3.048], [7.922, 10.518, 3.011], [8.042, 0.921, 8.454], [6.137, 7.054, 6.134], [5.375, 3.888, 3.887], [0.214, 6.074, 1.831], [9.941, 9.561, 8.31], [8.395, 5.874, 2.306], [2.42, 1.466, 10.542], [1.686, 10.005, 9.401], [0.455, 4.079, 10.299], [3.949, 2.427, 6.267], [9.577, 0.141, 0.363], [5.059, 6.364, 2.652], [0.931, 4.873, 6.614], [4.616, 6.49, 0.258], [0.758, 6.27, 4.292], [10.577, 7.99, 10.606], [10.055, 0.879, 3.829], [0.296, 7.185, 7.934], [7.28, 1.415, 0.713], [3.717, 8.766, 10.321], [3.015, 5.334, 4.13], [3.331, 0.679, 8.069], [4.195, 9.419, 3.084], [0.844, 0.095, 6.594], [4.971, 1.033, 0.014], [1.461, 9.753, 1.445], [9.387, 4.593, 4.47], [6.495, 4.547, 7.181], [2.554, 3.392, 8.345], [5.67, 2.395, 8.461], [3.734, 7.572, 4.958], [1.762, 10.453, 4.01], [9.089, 4.492, 7.228], [7.933, 2.393, 3.629], [4.831, 6.007, 8.519], [7.052, 5.39, 4.706], [9.084, 2.104, 6.265], [6.537, 2.024, 6.139], [1.408, 8.45, 5.605], [5.786, 0.863, 4.008], [9.007, 10.011, 5.813], [2.214, 5.765, 9.435], [7.577, 3.501, 9.688], [8.133, 7.359, 7.393], [7.638, 8.646, 9.989]], "Ti": [[3.174, 9.335, 4.636], [1.751, 5.312, 2.846], [10.203, 3.75, 5.789], [6.177, 9.905, 3.011], [3.658, 0.019, 9.77], [3.59, 6.994, 9.197], [4.688, 2.314, 4.483], [0.772, 0.269, 0.254], [7.323, 8.474, 5.813], [7.631, 5.813, 6.45], [6.142, 2.725, 10.486], [4.692, 5.047, 1.3], [9.697, 0.625, 7.571], [9.63, 6.532, 3.66], [0.756, 8.05, 1.54]]}}, "run_times": ["melt and quench on the learned potential PET-MAD-S 1.6, 4 runs (99 atoms): 3,570 to 4,562 s each on 4 vCPUs (Intel Xeon).", "r²SCAN+rVV10 relaxation in VASP, 6 runs (99 to 102 atoms): 502 to 2,725 s each on 16 vCPUs (AMD EPYC, Intel Xeon).", "r²SCAN response to a field in VASP, 4 runs (99 to 102 atoms): 987 to 1,456 s each on 16 vCPUs (AMD EPYC, Intel Xeon).", "r²SCAN+rVV10 force constants in VASP, 4 runs (99 to 102 atoms): 640 to 783 s each on 16 vCPUs (AMD EPYC, Intel Xeon).", "r²SCAN+rVV10 elastic constants in VASP, 6 runs (99 to 102 atoms): 1,094 to 4,251 s each on 16 vCPUs (AMD EPYC, Intel Xeon).", "HSE06 levels in VASP, 4 runs (99 to 102 atoms): 226 to 392 s each on 16 vCPUs (AMD EPYC, Intel Xeon).", "r²SCAN optical spectrum in VASP, 4 runs (99 to 102 atoms): 755 to 1,059 s each on 16 vCPUs (AMD EPYC, Intel Xeon).", "melt and quench on the learned potential PET-MAD-S 1.6 (with VASP's single points, to correct its pressure), 2 runs (102 atoms): 7,963 to 8,216 s each on 4 vCPUs (AMD EPYC)."]}